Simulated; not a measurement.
{"material": "amorphous Hf₇₆Al₂₄ oxynitride with 50% N", "nominal_atomic_percent": {"Al": 9.58, "Hf": 30.35, "N": 30.03, "O": 30.03}, "how_its_cells_were_made": "The learned potential PET-MAD-S 1.6 cooled 6 melts of about 98 atoms (starting temperature 4300 to 4500 K) at 95 to 99 K/ps, with its pressure corrected to DFT's, to 45% of their starting temperature, and then to 300 K in a few ps. VASP, in r²SCAN+rVV10 without spin, then relaxed each glass's atoms and volume at 0 K. Springs kept the hot anions from pairing. So fast a quench leaves more disorder than a real glass has, and the composition may really crystallise or unmix.", "cell": "Number 2 of 6. One cell's values scatter about the glass's.", "atoms_in_the_cell": {"Al": 9, "Hf": 30, "N": 29, "O": 30}, "structure": {"method": "A learned potential's quench, last relaxed in r²SCAN+rVV10 by our DFT code.", "cubic_cell_side_angstrom": 10.672, "positions_angstrom": {"Al": [[1.08, 2.63, 3.11], [1.81, 5.38, 6.29], [0.65, 10.55, 4.98], [9.44, 4.77, 6.38], [5.82, 1.01, 2.73], [1.79, 2.9, 5.99], [6.13, 3.97, 1.62], [9.97, 2.34, 5.57], [10.56, 5.51, 4.15]], "Hf": [[0.47, 0.5, 10.67], [9.22, 1.5, 8.22], [3.45, 9.85, 2.54], [10.3, 6.15, 9.21], [9.0, 0.73, 2.65], [4.97, 9.77, 10.31], [7.83, 6.95, 3.74], [2.26, 8.13, 10.44], [4.64, 5.03, 9.91], [5.78, 1.78, 7.2], [3.03, 0.67, 8.22], [7.5, 7.44, 8.1], [8.32, 9.01, 0.42], [4.21, 2.52, 4.46], [7.46, 6.1, 0.56], [3.64, 2.38, 0.81], [8.38, 10.02, 5.57], [7.4, 3.79, 4.17], [10.64, 9.3, 7.91], [0.21, 8.74, 2.61], [7.51, 4.26, 8.43], [9.43, 3.57, 1.15], [2.56, 8.19, 5.18], [4.77, 6.98, 2.43], [1.74, 5.28, 1.54], [4.29, 7.84, 7.84], [4.97, 5.12, 6.02], [5.33, 9.73, 5.15], [1.43, 3.44, 9.39], [6.57, 1.56, 10.54]], "N": [[4.09, 8.43, 1.06], [8.68, 7.41, 9.92], [5.92, 3.33, 5.59], [5.45, 3.22, 0.06], [7.88, 4.67, 2.11], [7.37, 7.73, 1.82], [4.25, 8.41, 3.87], [8.72, 5.31, 4.78], [0.35, 4.33, 2.72], [8.82, 5.81, 7.74], [4.92, 0.86, 8.96], [0.76, 7.81, 9.01], [2.31, 1.63, 10.21], [1.77, 9.49, 3.71], [6.71, 0.28, 6.26], [3.86, 9.26, 6.47], [1.04, 1.72, 4.75], [4.49, 0.49, 3.92], [4.87, 0.6, 1.18], [5.5, 5.63, 1.02], [2.86, 4.26, 0.06], [8.1, 1.97, 1.15], [8.79, 3.15, 6.98], [3.16, 4.09, 5.56], [9.89, 0.6, 6.52], [5.71, 2.87, 2.98], [9.82, 10.01, 4.02], [9.84, 9.96, 1.32], [0.35, 4.14, 5.7]], "O": [[6.56, 5.91, 9.32], [1.13, 10.64, 8.77], [7.17, 8.47, 4.87], [0.11, 1.83, 1.8], [3.92, 1.52, 6.45], [6.93, 10.22, 10.54], [3.26, 6.53, 6.56], [1.11, 9.32, 6.24], [1.82, 2.39, 7.68], [1.17, 6.55, 5.06], [3.18, 5.9, 2.73], [8.5, 4.44, 10.16], [5.36, 4.2, 7.98], [9.42, 10.42, 9.37], [1.14, 7.19, 1.23], [9.89, 7.09, 3.3], [7.22, 0.11, 3.26], [8.78, 8.72, 7.11], [3.33, 9.36, 9.13], [2.81, 2.64, 2.67], [7.33, 2.13, 8.75], [1.78, 9.83, 0.94], [6.0, 5.81, 4.13], [5.87, 6.81, 6.93], [0.25, 4.78, 10.65], [5.92, 8.52, 8.91], [3.55, 6.74, 9.45], [10.36, 2.33, 9.73], [8.87, 2.33, 4.13], [1.17, 5.1, 8.08]]}}, "density": {"method": "The volume that VASP's r²SCAN+rVV10 gave after the learned potential's quench.", "known_error": "It was 4% from the measured density (root mean square) in 45 oxide glasses and dense films.", "g_per_cm3": 8.86}, "thermal_conductivity": {"method": "Calculated by the harmonic theory of Allen and Feldman, in r²SCAN+rVV10 without spin, by our plane-wave PAW DFT code. That relaxed the cell's atoms again at its volume, to 0.003 eV/Å, and found its force constants by perturbation theory, at 500 eV and Γ. They were interpolated to 4×4×4 wavevectors, with the long-ranged forces of the Born charges. A mode's diffusivity sums its couplings to the others by the heat flux, and we gave that sum's delta function a Gaussian's standard deviation of 1.3 meV, which is four spacings of the lower half of the modes. The modes have Bose–Einstein statistics, and the structure is frozen at every temperature. Anharmonicity, the long free paths of sound waves, any electrons' heat and a film's interfaces are left out.", "known_error": "It usually reads low, and it failed its check on films. For about 55 bulk oxide glasses at room temperature, it gave a median 0.8 of the measured value, and 0.65 to 1.1 for eight in ten. About a quarter of those were measured as diffusivities, which we multiplied by our own heat capacities. For 19 oxide and nitride films the median was 0.8 too, but that range was 0.5 to 1.6, and it predicted the changes between one laboratory's films no better than assuming none. In–Zn and In–Ga–Zn oxides read 0.45 to 0.75, and no oxide of Hf or Zr could be checked. Other temperatures are nearly unchecked, and the cold values can be much lower still, as Si₃N₄'s was at 100 K.", "cautions": ["Some of these results are doubtful; see the notes after them."], "at_300_k_w_per_m_k": 0.8, "along_x_y_and_z_at_300_k_w_per_m_k": [0.826, 0.779, 0.795], "by_temperature_w_per_m_k": {"100 K": 0.375, "150 K": 0.519, "200 K": 0.638, "250 K": 0.731, "300 K": 0.8, "400 K": 0.89, "500 K": 0.942, "600 K": 0.973}, "notes_on_the_results": {"cautions": ["In this cell, the Bragg reflections are near or over our limit for a glass, so there may be some crystalline order."]}}, "dielectric_response": {"method": "Perturbation theory in r²SCAN+rVV10 by our DFT code, on a shifted 2×2×2 mesh, with the ions' part from the harmonic modes at Γ. One soft mode can dominate that part in a cell.", "known_error": "These weren't themselves checked against measurements. In 356 oxide cells both constants were a median 2% above those of a method in VASP, whose static constant erred by about 25% against measured oxides. That one was 1.6 to 1.8 times too high for five of nine films with much La or Zr, and only 0.4 to 0.6 of the four highest measured constants, those of Nb₂O₅, SrTa₂O₆, LaLuO₃ and a bismuth borate.", "electronic_dielectric_constant": 5.46, "static_dielectric_constant": 22.2, "mean_born_charges_e": {"Al": 2.87, "Hf": 4.86, "N": -3.19, "O": -2.63}}, "run_times": ["r²SCAN+rVV10 relaxation, perturbation theory with a field and Allen–Feldman sums in our DFT code (98 atoms): 891 s on 16 vCPUs (AMD EPYC)."]}